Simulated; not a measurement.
{"formula": "TaRh2", "space_group": "I4_1/amd", "property": "optical response and colour of a metal", "method": {"name": "r²SCAN", "program": "dft", "known_error": "In our tests on 21 metals, its reflectance near 633 nm missed the measured one by 4 percentage points in the median, but by 19 to 28 in copper, TiN and AuAl₂, and in an earlier test by 38 in VN."}, "notes": ["The spectrum is that of independent particles, without local fields or spin–orbit coupling. The free electrons' damping isn't calculated, but taken as 0.1 eV. The transitions between bands are smeared by 0.1 eV, and their lifetimes, which would smooth peaks and dips, are left out.", "A reflectance is a flat surface's at normal incidence, and the colour is that of its mirror reflection in daylight. They and ε are means over polarisations. The film is free-standing and has that mean ε, and the sunlight is AM1.5G. The sphere is far smaller than the wavelength, and a value for a range is a mean over photon energy. The dip is the lowest clear local minimum from 390 to 750 nm, and its place is only rough.", "The lowest plasmon is taken as the first energy at which ε₁ rises through zero with an ε₂ under 2, or under 5 if that zero is sharp. The strongest peak of energy loss can lie far higher. Over 8 eV ε₁ often grazes zero, so the plasmon can be many eV wide, and another zero could have counted. Its energy hasn't been tested against measurement."], "values": {"unscreened_plasma_energy_of_free_electrons_eV": 3.32, "least_unscreened_plasma_energy_over_polarisations_eV": 2.57, "polarisation_of_plasmon_and_onset": "across c", "lowest_plasmon_eV": 10.29, "interband_onset_eV": null, "reflectance_percent": {"450 nm": 60, "550 nm": 62, "633 nm": 62, "650 nm": 62}, "permittivity_at_633_nm": {"ε1": 10, "ε2": 43}, "dip_in_reflectance": {"wavelength_nm": 480, "reflectance_percent": 58}, "interband_ε2": {"0.5 eV": 58, "0.75 eV": 39, "1 eV": 38, "1.25 eV": 33, "1.5 eV": 36, "2 eV": 42, "3 eV": 28, "5 eV": 13}, "colour_CIELAB": {"L*": 83, "a*": 1, "b*": 2, "C*": 2}, "sunlight_absorbed_by_an_opaque_piece_percent": 40, "daylight_through_a_10_nm_film_percent": 11, "width_of_hyperbolic_range_eV": 0.0, "absorption_of_a_small_sphere_in_water_um2_per_um3": {"400 to 700 nm": 7.7, "700 to 1350 nm": 2.7}, "mean_interband_ε2_from_800_to_2500_nm": 38}, "structure": {"origin_choice": 2, "cell": {"a": 3.854, "c": 24.055}, "sites": [["Ta", "8e", 0, 0.25, 0.298], ["Rh", "8e", 0, 0.25, 0.1256], ["Rh", "8e", 0, 0.25, 0.7918]], "relaxed_in": "r²SCAN", "starting_structure": "a calculated one from the Alexandria database"}, "ground_state": {"method": "r²SCAN", "program": "dft", "energy_above_hull_meV_per_atom": 0, "magnetic_order": "none"}, "notes_on_the_results": {"notes": ["The free electrons' plasma energy is 3.32 eV (3.6 across c and 2.6 along c). The plasmon is given for light polarised across c, where the crystal conducts best. That polarisation's ε₁ first rises through zero at 0.61 eV, but with an ε₂ of 54 that is too damped to count as a plasmon. The lowest zero that is sharp, or has little loss, is the plasmon at 10.29 eV.", "Up to 8 eV, the mean ε₂ of the transitions between bands has a local peak of 43 at 1.8 eV. For light polarised across c, the ε₂ of the transitions between bands is already over 1 at 0.3 eV, the lowest energy that is looked at, so no onset is given. A clear window, in which it stays under 1 just above the plasmon, is looked for only where the plasmon lies under 5 eV.", "At 633 nm, depending on the polarisation, it reflects 61% across c and 65% along c, a contrast of 3 points by the unrounded values.", "The absorption of a small sphere of it in water has no strong, clear peak between 0.5 and 5 eV, but rises to 37 μm² per μm³ by 5 eV. The sphere's plasmon needs ε₁ near −3.5 and a small ε₂.", "From 2.18 eV to 2.55 eV, ε₁ is negative for one polarisation and positive for another, and that is the widest of several such stretches. But to count as hyperbolic it has to be larger in size than ε₂ in both, and no such range is 0.05 eV wide. Within that stretch it comes nearest at 2.48 eV, where ε is 4.0 + 29i across c and −1.0 + 31i along c."]}, "run_times": {"this_property": ["r²SCAN single point with independent-particle optics (12 atoms, 324 k-points, 162-point k-mesh for the optics, 211 bands, k·p interpolation between the k-points): 1.7 min on 4 vCPUs (AMD EPYC)."]}}